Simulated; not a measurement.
{"film": "amorphous In–Zn oxide (In:Zn = 2:1)", "defect": "one H in an oxygen vacancy", "method": "Plane-wave PAW DFT in VASP 6.6.1, with the potentials In_d, Ga_d_GW, Zn, O and H, at 450 eV, in a periodic amorphous cell of about 72 metal atoms, made self-consistent at the one k-point (¼, ¼, ¼). Each run begins with a rough one in PBEsol, which in a charged cell gives a BRMIX warning, as it starts from neutral atoms. Every run is a single point at a structure that r²SCAN relaxed in our DFT code, in a cell that a learned potential had quenched. A defect's structure is a minimum from a search about one site. It needn't be the lowest there, nor its charge the stable one. The cell has one defect for about 100 O, and a uniform background cancels any charge. Its O are matched to the perfect film's by the least movement, which also names any vacant site, and a distance from the defect is from the nearest of that site and its H. r²SCAN and LAK are meta-GGAs, and HSE06 is a screened hybrid. A shift is a core electron's binding energy, as XPS sees it, less its element's mean in the perfect cell. An initial-state shift has no hole, and is that of the depth of r²SCAN's 1s level, for the metals too. A shift with the hole comes from the cost in total energy of taking an electron from one atom's O 1s, In 3d, Ga 2p or Zn 2p shell and out of the cell, while the valence electrons relax, without spin, and the atoms and the other core electrons are held. That cost less the 1s level's depth is set against its mean over eight O, or two atoms of that metal, drawn at random from the perfect cell, and the difference is added to the initial-state shift. A defect's cell is aligned with the perfect one on the levels of the half of the atoms that lie furthest from the defect. The atoms described are any hydroxyl's O, the nearest metal to any H on metal and, where electrons are trapped, the nearby metal or pair of metals whose spheres gain most s electrons in r²SCAN. Beside an H, those must also match the metals that hold the electrons in our DFT code. If that leaves no O or no metal, the most changed one is added, which is that within 4 Å whose 1s level the defect moves most, up or down. In, Ga and Zn count as bonded to O within 2.65, 2.35 and 2.5 Å, and to H within 2.45, 2.2 and 2.25, and H to O within 1.3.", "film's_making": "The film is modelled by 8 cubic, periodic and stoichiometric cells of 168 atoms, with no surface and no hydrogen of their own. A learned potential cooled each from a melt, at 30 K/ps from 1,900 to 700 K, at no pressure. Most compositions were cooled more slowly, but those like this one then tend to crystallise. r²SCAN relaxed the cells to zero pressure, though a cube keeps a shear stress of about 1 GPa, and aged them: it put a vacancy (neutral, and +2) or a proton at each O, or a hydride beside each metal atom, relaxed, undid that and relaxed again, and kept any form that was over 0.04 eV lower with no O–O or metal–metal bond. A wider search can still find lower ones. A sputtered or ALD film isn't made so, and its structure may differ.", "known_errors": "An initial-state shift can have the wrong sign beside a defect: in our first 450 or so defects, r²SCAN's hole added 0.4 to 1.0 eV at a hydroxyl, and took 0.3 to 1.0 eV from a metal with trapped electrons, 0.2 ± 0.1 from a hydride's metal and 0.1 ± 0.2 from an O beside a vacancy. Beside a charged defect that was alone, with no free carriers, the shifts would be roughly 0.2 eV higher for each positive charge and lower for each negative one, which can be 100% of them, and that isn't added. The few drawn atoms leave the zero of the shifts with a hole unsure by about 0.04 eV, or 8% of a shift of 0.5 eV. In five defects' cells, a cutoff of 600 eV or four k-points moved r²SCAN's shifts by at most 0.01 eV, or 2% of their mean size. Between gases, such shifts were within about 5% of those of PySCF with all electrons, though each metal had only two or three gases. No larger cell was tried, and no second code has repeated a film.", "lab_check": "Against hydroxyls' measured O 1s shifts in eight crystalline hydroxides and oxyhydroxides, r²SCAN's were 14% (0.16 eV) off on average, mostly too small, which passes our bar of 25%. LAK's and HSE06's were 12% off. In amorphous InGaZnO₄, ZnGa₂O₄ and ZnAl₂O₄, seven separations of O 1s from a metal's line, less the same in that metal's own oxide, were 92% (0.23 eV) off in r²SCAN, which misses that bar, though the sources themselves scatter by 0.1 to 0.3 eV. The shifts of metal–metal bonds in GaSe and InSe had the right sign and were 33% too small, but are too few for a test. No shift at a vacancy or a hydride was checked.", "series": "XPS shifts: single H atoms in oxygen vacancies in amorphous In–Zn oxide (In:Zn = 2:1)", "cell": {"name": "cell 3, site 109", "atoms_with_no_defect": "In48 Zn24 O96", "side_Å": 13.03, "film's_density_g/cm³": 6.48}, "charge": "+1", "hydrogen_is": "H on metal", "metals_about_the_vacant_site_in_the_perfect_film": "In4", "atoms_within_4_Å_of_the_defect_or_described_below,_by_their_numbers_in_this_cell,_xyz_in_Å": "the vacant site: 0.37 0.09 -0.41; H 167: 0.00 0.00 0.00; In 24: -1.38 -0.18 -1.17; In 42: 1.48 0.24 1.71; In 38: 1.51 -1.63 -1.56; O 131: -0.23 -1.16 -2.67; O 151: 2.35 -1.46 0.44; O 106: 2.21 1.80 0.51; In 25: 2.14 2.01 -1.50; O 135: -1.54 2.36 0.66; O 140: 2.90 0.00 -1.90; O 73: 0.55 -1.50 2.49; O 162: -2.11 -2.16 -0.95; O 102: -1.93 1.57 -2.21; O 159: 0.95 1.42 -3.36; O 95: 0.53 1.71 2.87; Zn 67: -1.20 3.14 -1.20; In 4: 1.31 -3.02 1.36; O 105: -3.53 0.13 -0.57; O 79: 0.75 -3.49 -0.57; O 123: 0.71 3.58 -1.67; In 8: -3.31 1.32 1.12; In 9: -0.29 3.42 1.98; Zn 65: -0.97 1.42 -3.90", "atoms": [{"line": "O 1s of atom 151", "is": "the most changed O within 4 Å", "neighbours_(and_how_many_O_each_metal_has)": "Zn at 1.99 Å (4 O), In at 2.09 Å (4 O), In at 2.18 Å (5 O), In at 2.30 Å (5 O)", "from_the_defect_Å": 2.65, "in_the_perfect_film": "Zn at 1.94 Å (4 O), In at 2.06 Å (4 O), In at 2.24 Å (6 O), In at 2.35 Å (6 O)", "moved_from_there_Å": 0.14, "initial-state_shift_in_r²SCAN_eV": 0.2, "of_which_the_change_from_the_perfect_film_eV": 0.45, "shift_with_the_hole_eV": {"r²SCAN": 0.19, "LAK": 0.19, "HSE06": 0.2}}, {"line": "In 3d of atom 24", "is": "the nearest metal to an H on metal", "neighbours": "O at 2.11, 2.12, 2.13 and 2.25 Å; H at 1.82 Å; nearest metal Zn at 3.19 Å", "from_the_defect_Å": 1.82, "in_the_perfect_film": "O at 2.09, 2.10, 2.11, 2.13 and 2.24 Å; nearest metal In at 3.12 Å", "moved_from_there_Å": 0.22, "initial-state_shift_in_r²SCAN_eV": 0.11, "of_which_the_change_from_the_perfect_film_eV": 0.36, "shift_with_the_hole_eV": {"r²SCAN": -0.07, "LAK": -0.05, "HSE06": -0.06}}], "other_atoms_within_4_Å": {"columns": "the atom (and its neighbours), its distance from the defect in Å, its initial-state shift in r²SCAN, and the change in that from the perfect film, in eV", "rows": ["In 42 (5 O and 1 H, was 6 O) 2.27 0.08 0.27", "In 38 (5 O, was 6 O) 2.36 0.16 0.32", "O 131 (In3) 2.65 -0.51 0.32", "O 106 (In3) 2.68 0.00 0.28", "In 25 (6 O, was 5 O) 2.83 0.27 0.30", "O 135 (In2Zn) 2.89 -0.18 0.00", "O 140 (In4) 2.94 0.32 0.20", "O 73 (In2Zn) 2.96 0.18 0.15", "O 162 (In4) 3.16 -0.35 0.04", "O 102 (In2Zn2) 3.28 0.10 -0.05", "O 159 (In3Zn) 3.29 -0.29 -0.06", "O 95 (In3) 3.39 -0.13 0.13", "Zn 67 (4 O) 3.53 -0.14 -0.04", "In 4 (4 O) 3.56 0.56 0.18", "O 105 (In4) 3.57 0.08 -0.01", "O 79 (In4) 3.60 0.38 0.08", "O 123 (In3Zn) 3.73 0.07 -0.04", "In 8 (5 O) 3.74 0.34 -0.03", "In 9 (5 O) 3.96 -0.03 0.01", "Zn 65 (4 O) 3.97 -0.50 -0.04"]}, "initial-state_shifts_in_r²SCAN_of_the_cell's_95_O": {"mean_change_from_the_perfect_film_of_the_13_within_4_Å_eV": 0.11, "greatest_eV": {"here": 0.73, "at_the_same_sites_in_the_perfect_film": 0.76}, "number_over_+0.8_eV": {"here": 0, "at_the_same_sites_in_the_perfect_film": 0}}, "rough_addition_to_the_shifts_beside_the_defect_if_it_were_alone,_with_no_background_or_free_carriers,_as_a_point_charge_in_the_film's_calculated_static_permittivity_eV": 0.18, "mean_seconds_for_one_hole_on_16_vCPUs,_with_the_last_two_starting_from_r²SCAN's_orbitals": {"the start in PBEsol": 250, "r²SCAN": 471, "LAK": 540, "HSE06": 2396}, "run_times": ["r²SCAN ground state, with core levels and field gradients, in VASP, 2 runs (168 atoms): 779 to 801 s each on 16 vCPUs (AMD EPYC, Intel Xeon).", "single points with a core hole in r²SCAN, then LAK, then HSE06, in VASP, 2 runs (168 atoms): 3,602 to 3,715 s each on 16 vCPUs (AMD EPYC, Intel Xeon).", "LAK ground state, with core levels and field gradients, in VASP (168 atoms): 754 s on 16 vCPUs (Intel Xeon).", "HSE06 ground state, with core levels and field gradients, in VASP (168 atoms): 3,038 s on 16 vCPUs (AMD EPYC)."]}